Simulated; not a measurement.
{"film": "amorphous SnO₂", "guest": "Cr", "charge": "+4", "method": "Plane-wave PAW DFT in our DFT code, at Γ, in fixed periodic cells with one added atom of the guest. Many starts were proposed by a learned potential, and r²SCAN found every structure here, with a cutoff of 330 eV, coarse grids and a held total spin. Energies are single points at those structures, with a free spin and the program's search for lower electronic states, in r²SCAN, r²SCAN+rVV10 and PBEsol at 570 eV, and in HSE06 and DD-PBE0 at 510 eV. (The cutoffs are smooth, and the program's warnings quote their upper ends, 10% higher.) Another method may prefer another site, spin or path than r²SCAN's. DD-PBE0 is PBE0 with 1/ε∞ of exact exchange, here 0.23. A full shell with a wide gap was tested for a magnetic state only in r²SCAN. There is no spin–orbit coupling, and no thermal or zero-point term. A cell's highest filled and lowest empty Kohn–Sham levels are given where they lie at the guest, shifted for its images, which can put them outside the gap.", "cells": "The film is modelled by 6 periodic cells, with no surface, which were chosen from 8 for a low energy and a wide gap. First the learned potential PET-MAD-S 1.6 quenched them from the melt at a median rate of about 60 K/ps, with springs to keep hot anions from pairing. r²SCAN, in an earlier build of our DFT code, then aged each by keeping whichever of over 100 local disturbances lowered it, and r²SCAN+rVV10 relaxed it to zero stress. This record uses 2 of them.", "check_against_measurements": "This film and charge haven't been checked. In the method's main check, which it missed, singly charged ions' barriers in SiO₂ and As₂Se₃ were about a quarter too low. Six looser comparisons were from 56% too low to 31% too high, and four disputed or doubtful measurements were missed by factors of 2 to 9.", "known_errors": "Cells' barriers scatter by a median 21% of their mean. A missed chain leaves a barrier too high, and a missed site too low. Searched twice as hard from another seed, 11 barriers under 2.8 eV moved by a mean of 7% (37% at worst). Higher ones are usually too high: 11 moved by a mean of 12% (39% at worst), mostly downwards. The RPA, at r²SCAN's structures, differed from 113 full shells' barriers by a mean of 4%, and VASP's r²SCAN from 14 barriers by 1%. In cells four times as large, 9 barriers at charge +1 moved by a mean of 1.4%, and 3 other saddles weren't found again. Real films have rarer and deeper traps, and other defects, than a few small cells do.", "film_alone": {"atoms_in_a_cell": {"O": 70, "Sn": 35}, "density_g_per_cm3": 6.86, "r²SCAN_permittivity_at_Γ_as_a_median_of_three_cells": {"static": 14.66, "optical": 4.26}, "gap_at_Γ_eV": {"r²SCAN": 1.22, "r²SCAN+rVV10": 1.19, "PBEsol": 0.62, "HSE06": 2.26, "DD-PBE0": 2.8}}, "definitions": "A cell's barrier is the highest top on the lowest chain of hops found that takes the guest from its lowest site to a site at least 10 Å away, and counts from the lowest site. The search, in r²SCAN, pulled the guest from the low sites in many directions, ran elastic bands between some of them, converged the saddles that mattered, and relaxed to both sides of each. The other methods were run only at the first site and r²SCAN's one or two highest tops, so they can miss their own highest. It's that atom's own barrier, with no field and no other defect. The charge is the whole cell's, and the barrier has no correction for its images. The film's strain energy is that of its atoms as they stand, with the guest taken away, over the untouched film. Its lasting change compares the last site with the first, each emptied and relaxed. Two of the film's atoms count as bonded up to 0.33 Å over their covalent radii's sum, unless both are Si, Ge, B or P and they share two or more N, O or C neighbours. A bond is listed as broken or made only if their distance also changes by over 0.5 Å, and a metal's contacts with metals, Si or Ge aren't listed.", "this_charge's_mean_energy_over_the_stablest_at_mid-gap_eV": {"r²SCAN": 0.0, "HSE06": 0.0}, "methods_spread_percent_of_r²SCAN's": 30, "methods_agree_on_the_cells'_order": true, "rates": {"about": "log₁₀ of the rate a second of such a move, from each method's mean barrier, with an assumed prefactor of 10¹³ a second, no field, and the film and the charge unchanged. An error of 0.2 eV is 1.5 powers of ten at 400 °C.", "100 °C": {"r²SCAN": -37.6, "r²SCAN+rVV10": -37.9, "PBEsol": -46.0, "HSE06": -30.8, "DD-PBE0": -31.7, "r²SCAN's_slowest_and_fastest_cells": [-46.4, -28.8]}, "400 °C": {"r²SCAN": -15.1, "r²SCAN+rVV10": -15.2, "PBEsol": -19.7, "HSE06": -11.3, "DD-PBE0": -11.8, "r²SCAN's_slowest_and_fastest_cells": [-19.9, -10.2]}}, "by_cell": {"cell 1": {"search": "10 paths that a learned potential proposed, 192 pulls and 18 bands met 214 sites and 39 converged saddles, in 12,690 force calls, of which the last 5,294 gained little or nothing.", "r²SCAN": {"lowest_site": {"film's_bonds_changed": {"broken": {"Sn–O": 8}, "made": {"Sn–O": 9}}, "neighbours_Å": "O 1.73, O 1.77, O 1.82, O 1.90, O 2.00", "guest's_Bader_charge_e": 2.05, "cell's_moment_μB": 2.0, "guest's_Hirshfeld_moment_μB": 1.84, "highest_filled_level": {"over_the_film's_valence_edge_eV": -0.35, "share_on_the_guest": 0.57}, "film's_strain_energy_eV": 6.43, "atoms_within_3.6_Å_of_the_guest_xyz": "O -0.91 -1.33 -0.62; O 0.03 1.42 -1.06; O 1.13 -0.18 1.42; O -1.58 0.36 0.99; O 1.52 -0.77 -1.05; Sn 0.69 -2.60 -1.30; Sn -3.02 -0.78 0.13; Sn 1.92 2.20 -1.53; O 2.73 1.96 0.28; Sn 0.63 -0.95 3.26; Sn -0.87 1.63 -3.07"}, "highest_top": {"distance_from_the_lowest_site_Å": 4.6, "film's_bonds_changed_since_then": {"broken": {"Sn–O": 15}, "made": {"Sn–O": 13}}, "neighbours_Å": "O 1.89, O 1.95, O 1.96, O 1.99, O 2.09", "guest's_Bader_charge_e": 1.81, "cell's_moment_μB": 2.0, "guest's_Hirshfeld_moment_μB": 2.7, "highest_filled_level": {"over_the_film's_valence_edge_eV": -0.21, "share_on_the_guest": 0.6}, "film's_strain_energy_eV": 7.02, "atoms_within_3.6_Å_of_the_guest_xyz": "O 1.71 0.31 0.76; O -0.82 -1.36 -1.14; O 0.64 0.71 -1.71; O -0.55 1.54 1.15; O -0.59 -0.82 1.83; Sn 0.89 0.40 2.64; O 2.01 -1.64 -1.16; O -1.52 1.84 -1.54; Sn 2.57 0.42 -1.17; Sn -2.50 0.56 1.32; Sn -1.18 -0.04 -2.65; O -2.95 0.05 -0.47; Sn 0.47 -2.77 -1.82"}, "hops": [{"top_eV": 1.93, "neighbours_at_the_top_Å": "O 1.75, O 1.75, O 1.82, O 1.86, O 2.63", "next_site_eV": 1.09, "neighbours_there_Å": "O 1.71, O 1.87, O 1.89, O 1.92, O 2.02, O 2.51", "guest_moves_Å": 2.3, "film's_largest_move_Å": 2.2, "lesser_sites_passed": 2}, {"top_eV": 2.24, "neighbours_at_the_top_Å": "O 1.72, O 1.85, O 1.85, O 1.90, O 2.28", "next_site_eV": 0.8, "neighbours_there_Å": "O 1.75, O 1.80, O 1.87, O 1.95, O 2.02, O 2.36", "guest_moves_Å": 1.3, "film's_largest_move_Å": 1.1, "lesser_sites_passed": 1}, {"top_eV": 4.39, "neighbours_at_the_top_Å": "O 1.89, O 1.95, O 1.96, O 1.99, O 2.09", "next_site_eV": 1.44, "neighbours_there_Å": "O 1.69, O 1.78, O 1.89, O 1.92, O 1.94", "guest_moves_Å": 3.2, "film's_largest_move_Å": 1.6, "lesser_sites_passed": 3}, {"top_eV": 3.56, "neighbours_at_the_top_Å": "O 1.80, O 1.87, O 1.91, O 1.93", "next_site_eV": 1.69, "neighbours_there_Å": "O 1.89, O 1.94, O 1.97, O 2.00, O 2.10", "guest_moves_Å": 1.5, "film's_largest_move_Å": 1.2, "lesser_sites_passed": 6}, {"top_eV": 3.02, "top_is": "the highest point of a pull or a band, as no saddle converged", "neighbours_at_the_top_Å": "O 1.84, O 1.87, O 1.88, O 1.98", "next_site_eV": 0.12, "neighbours_there_Å": "O 1.78, O 1.80, O 1.82, O 1.90, O 2.02", "guest_moves_Å": 2.1, "film's_largest_move_Å": 1.3}, {"top_eV": 1.65, "neighbours_at_the_top_Å": "O 1.77, O 1.87, O 1.92, O 1.96, O 2.03, O 2.52", "next_site_eV": 1.52, "neighbours_there_Å": "O 1.77, O 1.86, O 1.94, O 2.02, O 2.04, O 2.11", "guest_moves_Å": 1.4, "film's_largest_move_Å": 0.5}], "film's_bonds_changed_at_the_end": {"broken": {"Sn–O": 15}, "made": {"Sn–O": 14}}, "lasting_change_in_the_film_eV": -0.91}}, "cell 2": {"search": "3 paths that a learned potential proposed, 298 pulls and 19 bands met 273 sites and 41 converged saddles, in 19,255 force calls, of which the last 781 gained little or nothing.", "r²SCAN": {"lowest_site": {"film's_bonds_changed": {"broken": {"Sn–O": 9}, "made": {"Sn–O": 9}}, "neighbours_Å": "O 1.62, O 1.71, O 1.90, O 1.93, O 1.96, O 2.21", "guest's_Bader_charge_e": 2.14, "cell's_moment_μB": 0.0, "guest's_Hirshfeld_moment_μB": 1.03, "film's_strain_energy_eV": 9.21, "atoms_within_3.6_Å_of_the_guest_xyz": "O -0.82 -0.86 -1.09; O -1.05 0.30 1.32; O -0.52 1.67 -0.74; O 1.46 1.02 0.74; O 0.69 -1.55 0.97; O 1.55 0.06 -1.58; Sn -0.49 -1.03 2.67; Sn 0.63 2.86 0.52; Sn 3.01 -0.07 -0.17; Sn 0.66 1.73 -2.51; O -0.93 0.67 -3.21; O -3.19 -1.27 0.45; Sn -0.52 -1.26 -3.18; Sn 0.96 -3.30 -0.54; O -0.83 2.83 1.99; O 0.81 -2.55 -2.37"}, "highest_top": {"distance_from_the_lowest_site_Å": 3.8, "film's_bonds_changed_since_then": {"broken": {"Sn–O": 14}, "made": {"Sn–O": 13}}, "neighbours_Å": "O 1.74, O 1.74, O 1.81, O 1.97, O 2.36", "guest's_Bader_charge_e": 2.02, "cell's_moment_μB": 2.0, "guest's_Hirshfeld_moment_μB": 1.83, "highest_filled_level": {"over_the_film's_valence_edge_eV": -0.71, "share_on_the_guest": 0.33}, "film's_strain_energy_eV": 6.89, "atoms_within_3.6_Å_of_the_guest_xyz": "O -0.36 -1.42 -0.94; O 0.88 1.05 -1.07; O -0.65 0.75 1.51; O 0.95 -1.17 1.26; O -2.35 0.05 -0.17; Sn -0.79 -1.13 2.41; Sn -2.33 -1.95 -0.92; O 2.19 1.49 1.76; O -0.93 3.10 -0.08; Sn 1.10 -2.03 -2.32; Sn -0.24 2.64 -1.95; O -1.99 -2.42 1.05; O 3.33 0.32 -0.11; Sn 0.53 1.73 2.86; O 0.39 -0.35 -3.35; O 1.82 -2.90 -0.72; Sn 2.75 2.22 -0.21"}, "hops": [{"top_eV": 1.47, "top_is": "the highest point of a pull or a band, as no saddle converged", "neighbours_at_the_top_Å": "O 1.81, O 1.89, O 1.96, O 1.97, O 2.08, O 2.26, O 2.44", "next_site_eV": 0.4, "neighbours_there_Å": "O 1.74, O 1.80, O 1.82, O 1.93, O 1.94", "guest_moves_Å": 1.9, "film's_largest_move_Å": 1.9, "lesser_sites_passed": 2}, {"top_eV": 3.1, "neighbours_at_the_top_Å": "O 1.74, O 1.74, O 1.81, O 1.97, O 2.36", "next_site_eV": 0.73, "neighbours_there_Å": "O 1.82, O 1.87, O 1.91, O 1.93, O 1.97, O 2.08", "guest_moves_Å": 2.6, "film's_largest_move_Å": 1.6, "lesser_sites_passed": 4}, {"top_eV": 3.04, "neighbours_at_the_top_Å": "O 1.77, O 1.79, O 1.85, O 1.93, O 2.03", "next_site_eV": 1.22, "neighbours_there_Å": "O 1.76, O 1.79, O 1.82, O 1.86, O 1.95", "guest_moves_Å": 3.3, "film's_largest_move_Å": 2.4, "lesser_sites_passed": 6}, {"top_eV": 3.05, "neighbours_at_the_top_Å": "O 1.74, O 1.80, O 1.83, O 1.90, O 2.29, O 2.36", "next_site_eV": 1.14, "neighbours_there_Å": "O 1.76, O 1.81, O 1.91, O 1.93, O 1.96", "guest_moves_Å": 3.0, "film's_largest_move_Å": 2.0, "lesser_sites_passed": 8}, {"top_eV": 2.75, "neighbours_at_the_top_Å": "O 1.76, O 1.83, O 1.93, O 1.95, O 1.96, O 2.55", "next_site_eV": 0.78, "neighbours_there_Å": "O 1.58, O 1.84, O 1.88, O 1.88, O 1.97, O 2.24", "guest_moves_Å": 0.9, "film's_largest_move_Å": 1.5, "lesser_sites_passed": 3}, {"top_eV": 2.7, "top_is": "the highest point of a pull or a band, as no saddle converged", "neighbours_at_the_top_Å": "O 1.60, O 1.82, O 1.89, O 1.92, O 1.95", "next_site_eV": 1.04, "neighbours_there_Å": "O 1.56, O 1.80, O 1.85, O 1.86, O 1.86", "guest_moves_Å": 1.6, "film's_largest_move_Å": 0.9}], "film's_bonds_changed_at_the_end": {"broken": {"Sn–O": 16}, "made": {"Sn–O": 18}}, "lasting_change_in_the_film_eV": -0.78}}}, "doubts": ["Some of these results are doubtful; see the notes after them."], "notes_on_the_results": {"doubts": ["At the lowest site in cell 1, the program questions the state or energy in PBEsol (changed_orbitals).", "At the highest top in cell 1, in r²SCAN, r²SCAN+rVV10, HSE06 and DD-PBE0, much of the spin lies in the film, away from the guest.", "At the highest top in cell 1, the state in HSE06 and DD-PBE0 has a moment of about 4 μB, but the structure was found with 2.", "At the highest top in cell 1, the program questions the state or energy in PBEsol (changed_orbitals).", "At the lowest site in cell 2, in r²SCAN, r²SCAN+rVV10, PBEsol, HSE06 and DD-PBE0, an electron lies in the film, away from the guest.", "At the lowest site in cell 2, the state in r²SCAN, r²SCAN+rVV10, PBEsol, HSE06 and DD-PBE0 has a moment of about 0 μB, but the structure was found with 2.", "At the lowest site in cell 2, the program questions the state or energy in HSE06 and DD-PBE0 (gap_may_close).", "The search in cell 2 was still finding lower chains or sites near its end."]}, "run_times": ["further relaxations at one charge, in r²SCAN at the searches' cutoff, in our DFT code, 2 runs (106 atoms): 166 to 209 s each on one H100.", "a stretch of the search for hops, in r²SCAN at the searches' cutoff, in our DFT code, 5 runs (106 atoms): 791 to 1,658 s each on one H100.", "searches for saddles and their ends with a learned potential, and not DFT, 4 runs (106 atoms): 668 to 719 s each on one shared H100.", "saddles from proposed paths, in r²SCAN at the searches' cutoff, in our DFT code, 2 runs (106 atoms): 341 to 541 s each on one H100.", "bands that could complete a lower chain, in r²SCAN at the searches' cutoff, in our DFT code, 2 runs (106 atoms): 115 to 118 s each on one H100.", "single points in r²SCAN, with the search for lower states, in our DFT code, 8 runs (105 to 106 atoms): 150 to 1,059 s each on 8 vCPUs (AMD EPYC 9755).", "single points in r²SCAN, then r²SCAN+rVV10, then PBEsol, with the search for lower states, in our DFT code, 5 runs (106 atoms): 279 to 427 s each on 8 vCPUs (AMD EPYC 9755).", "single points in HSE06, then DD-PBE0, with the search for lower states, in our DFT code, 5 runs (106 atoms): 33 to 49 s each on one H100.", "relaxations of the film with the guest taken out, in r²SCAN at the searches' cutoff, in our DFT code, 2 runs (105 atoms): 560 to 735 s each on 4 vCPUs (AMD EPYC 9755)."]}